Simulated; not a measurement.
{"formula": "KNa4I5", "space_group": "Immm", "property": "band gap", "method": {"name": "HSE06, without phonons or spin–orbit coupling, but for the values that name the coupling", "program": "dft"}, "notes": ["The change that spin–orbit coupling makes to the gap is from HSE06 made self-consistent with it."], "values": {"band_gap_eV": 4.7, "gap_type": "direct", "valence_top_at": "Γ", "conduction_bottom_at": "Γ", "least_direct_gap_eV": 4.7, "band_gap_with_spin_orbit_eV": 4.35, "least_direct_gap_with_spin_orbit_eV": 4.35}, "structure": {"cell": {"a": 4.584, "b": 6.582, "c": 23.106}, "sites": [["K", "2a", 0, 0, 0], ["Na", "4i", 0, 0, 0.2046], ["Na", "4i", 0, 0, 0.3982], ["I", "2d", 0.5, 0, 0.5], ["I", "4j", 0.5, 0, 0.1098], ["I", "4j", 0.5, 0, 0.3013]], "relaxed_in": "r²SCAN+rVV10", "starting_structure": "a calculated one from the Alexandria database"}, "ground_state": {"method": "r²SCAN+rVV10", "program": "dft", "energy_above_hull_meV_per_atom": 13, "band_gap_eV": 4.35, "band_gap_with_spin_orbit_eV": 4.03, "magnetic_order": "none"}, "notes_on_the_results": {"on_the_method": {"known_error": "In our tests on ten ionic halides to which it gave 4 to 6 eV, HSE06 was 1.1 to 2.6 eV narrower than the measured band gap."}}, "run_times": {"this_property": ["HSE06 single point with band energies (10 atoms, 15 k-points, bands at 5 k-points): 24 s on 16 vCPUs (Intel Xeon).", "HSE06 single point (10 atoms, 15 k-points): 13 s on 16 vCPUs (Intel Xeon).", "HSE06+SOC single point (10 atoms, 15 k-points): 47 s on 16 vCPUs (Intel Xeon).", "Together these used 22 vCPU-minutes."]}}